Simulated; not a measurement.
{"formula": "C30H30N4O8", "space_group": "P-1", "property": "relaxed structure and formation energy", "method": {"name": "r²SCAN+rVV10", "program": "dft", "known_error": "On molecular and organic crystals with hydrogen in our tests, none with a Hubbard U, it put 14 formation energies 0.1 eV per atom below their measured enthalpies, and made volumes 5% too small, on average. Its competing phases and elements may have used any of our builds. Put on one zero, their energies agreed within 0.13 meV per atom in nine of ten, but about one magnetic run in fifty ended in another state."}, "notes": ["The hull is built from a list of measured and predicted phases of these elements, in the same method. Most of those were relaxed by a learned potential and then loosely by DFT, which in a few left the potential's cell as it was.", "The formation energy leaves out zero-point energy, which matters with so much hydrogen.", "The cohesive energy is relative to free atoms, and not to free molecules.", "An organic compound can lie far above the hull and still keep, since its bonds change only over high barriers.", "The groups are judged by their atoms' distances, and leave out bonds to metals.", "A label such as C1 counts that element's sites, in the structure's order.", "The formation energy is relative to graphite, H₂ molecules, O₂ molecules and N₂ molecules.", "Our list of phases has no other structure of this formula, so none was compared."], "caution": "Some of these results are doubtful; see the notes after them.", "values": {"formation_energy_eV_per_atom": -0.283, "energy_above_hull_meV_per_atom": 166, "cohesive_energy_eV_per_atom": 5.05, "band_gap_eV": 1.7, "gap_is_direct": true, "least_direct_gap_eV": 1.7, "density_g_per_cm3": 1.51, "volume_Å3_per_atom": 8.76, "magnetic_order": "none", "covalent_groups_of_non_metals_per_formula_unit": {"C6H6O2": 1, "C12H12N2O3": 2}, "dimensions_of_bonding": 0, "is_polar": false, "nearest_neighbours_Å": {"H–O": 0.99, "C–H": 1.08, "C–O": 1.23, "C–N": 1.33, "C–C": 1.37}, "neighbours": {"C1, C2, C6 and C9": "1 H at 1.08 Å and 2 C at 1.37 to 1.41 Å (C–C–C 119 to 120°)", "C3 and C5": "1 O at 1.26 to 1.36 Å and 2 C at 1.40 to 1.44 Å", "C4": "2 O at 1.23 and 1.32 Å (121° apart) and 1 C at 1.47 Å", "C7 and C8": "3 C at 1.38 to 1.47 Å", "C10 and C14": "3 H at 1.09 Å and 1 C at 1.49 to 1.52 Å", "C11": "1 H at 1.08 Å, 1 N at 1.34 Å and 1 C at 1.38 Å (N–C–C 124°)", "C12": "2 N at 1.33 and 1.39 Å and 1 C at 1.41 Å", "C13": "1 N at 1.34 Å and 2 C at 1.41 and 1.49 Å", "C15": "2 H at 1.09 Å (109° apart), 1 N at 1.48 Å and 1 C at 1.52 Å (N–C–C 111°)", "H1, H2, H4, H6, H7, H8, H9, H10, H11, H12, H13, H14 and H15": "1 C at 1.08 to 1.09 Å", "H3": "1 O at 1.04 Å, facing 1 O at 1.47 Å (O–H···O 157°)", "H5": "1 O at 0.99 Å, facing 1 O at 1.72 Å (O–H···O 160°)", "O1 and O3": "1 H at 0.99 to 1.04 Å and 1 C at 1.32 to 1.36 Å", "O2 and O4": "1 C at 1.23 to 1.26 Å", "N1": "3 C (1 at 1.34, 1 at 1.39 and 1 at 1.48 Å)", "N2": "2 C at 1.33 and 1.34 Å (118° apart)"}, "lowest_mixture_of_other_formulas": [{"formula": "C", "share_of_atoms": 0.41}, {"formula": "NH3·H2O", "space_group": "Pbca", "share_of_atoms": 0.389, "formation_energy_eV_per_atom": -0.675}, {"formula": "H2O", "space_group": "R-3", "share_of_atoms": 0.167, "formation_energy_eV_per_atom": -1.067, "structure_is_from": "the Materials Project"}, {"formula": "CH4", "space_group": "I-43m", "share_of_atoms": 0.035, "formation_energy_eV_per_atom": -0.258, "structure_is_from": "the Materials Project"}], "energy_above_that_mixture_meV_per_atom": 166}, "structure": {"cell": {"a": 7.29, "b": 9.558, "c": 9.861, "alpha": 87.89, "beta": 88.5, "gamma": 66.7}, "sites": [["C", "2i", 0.0347, 0.1219, 0.441], ["C", "2i", 0.0593, 0.8635, 0.4329], ["C", "2i", 0.0957, 0.9849, 0.3732], ["C", "2i", 0.2014, 0.3117, 0.1147], ["C", "2i", 0.2021, 0.5695, 0.0533], ["C", "2i", 0.2156, 0.8139, 0.9716], ["C", "2i", 0.2456, 0.4154, 0.0181], ["C", "2i", 0.2516, 0.6611, 0.9508], ["C", "2i", 0.2714, 0.8948, 0.8729], ["C", "2i", 0.27, 0.4249, 0.5685], ["C", "2i", 0.3275, 0.3637, 0.8928], ["C", "2i", 0.3399, 0.6, 0.8261], ["C", "2i", 0.3648, 0.8221, 0.7534], ["C", "2i", 0.4374, 0.9032, 0.6469], ["C", "2i", 0.4445, 0.388, 0.6637], ["H", "2i", 0.0614, 0.2167, 0.3945], ["H", "2i", 0.1044, 0.7587, 0.3779], ["H", "2i", 0.1084, 0.4846, 0.226], ["H", "2i", 0.1482, 0.8638, 0.0668], ["H", "2i", 0.1972, 0.0561, 0.2096], ["H", "2i", 0.1709, 0.3698, 0.604], ["H", "2i", 0.1837, 0.5476, 0.5611], ["H", "2i", 0.2468, 1.0128, 0.8873], ["H", "2i", 0.3265, 0.3844, 0.4676], ["H", "2i", 0.3585, 0.2476, 0.8659], ["H", "2i", 0.3955, 0.0224, 0.6706], ["H", "2i", 0.3755, 0.8972, 0.5487], ["H", "2i", 0.4, 0.1515, 0.3623], ["H", "2i", 0.453, 0.5619, 0.3736], ["H", "2i", 0.4722, 0.7343, 0.321], ["O", "2i", 0.1186, 0.3729, 0.2306], ["O", "2i", 0.1256, 0.6222, 0.1665], ["O", "2i", 0.195, 0.9617, 0.2522], ["O", "2i", 0.2363, 0.1783, 0.0912], ["N", "2i", 0.3739, 0.4495, 0.7994], ["N", "2i", 0.3966, 0.6773, 0.7308]], "relaxed_in": "r²SCAN+rVV10", "before_relaxation": {"source": "a measured one from the Crystallography Open Database", "space_group": "P-1", "cell": {"a": 7.559, "b": 9.765, "c": 10.036, "alpha": 87.82, "beta": 87.78, "gamma": 67.56}, "sites": [["C", "2i", 0.0333, 0.1196, 0.4431], ["C", "2i", 0.0613, 0.8679, 0.4351], ["C", "2i", 0.0954, 0.9864, 0.3779], ["C", "2i", 0.1981, 0.3105, 0.1164], ["C", "2i", 0.2036, 0.5631, 0.0595], ["C", "2i", 0.2228, 0.8023, 0.9823], ["C", "2i", 0.2422, 0.4147, 0.023], ["C", "2i", 0.2538, 0.6542, 0.96], ["C", "2i", 0.2759, 0.882, 0.8862], ["C", "2i", 0.2839, 0.4249, 0.5786], ["C", "2i", 0.3206, 0.3677, 0.9004], ["C", "2i", 0.3356, 0.5981, 0.8371], ["C", "2i", 0.3602, 0.816, 0.7667], ["C", "2i", 0.4247, 0.9003, 0.6606], ["C", "2i", 0.4416, 0.3925, 0.6756], ["H", "2i", 0.0552, 0.2001, 0.405], ["H", "2i", 0.1026, 0.7786, 0.391], ["H", "2i", 0.1132, 0.4519, 0.2346], ["H", "2i", 0.1664, 0.8458, 0.0621], ["H", "2i", 0.184, 0.0453, 0.2238], ["H", "2i", 0.1992, 0.3774, 0.6094], ["H", "2i", 0.2137, 0.53, 0.5714], ["H", "2i", 0.256, 0.9804, 0.9001], ["H", "2i", 0.3377, 0.3881, 0.4927], ["H", "2i", 0.3429, 0.2705, 0.8793], ["H", "2i", 0.373, 0.0038, 0.6804], ["H", "2i", 0.3804, 0.8866, 0.5757], ["H", "2i", 0.438, 0.1354, 0.3423], ["H", "2i", 0.4694, 0.5638, 0.3583], ["H", "2i", 0.4892, 0.7138, 0.3165], ["O", "2i", 0.1219, 0.3657, 0.2319], ["O", "2i", 0.1314, 0.6121, 0.1715], ["O", "2i", 0.1957, 0.9649, 0.258], ["O", "2i", 0.2293, 0.1828, 0.0903], ["N", "2i", 0.3678, 0.4512, 0.8082], ["N", "2i", 0.3903, 0.6756, 0.7417]]}}, "measured": ["Measured at 298 K: a = 7.559 Å, b = 9.765 Å, c = 10.036 Å, α = 87.82°, β = 87.78° and γ = 67.56° (Gangavaram et al., Crystal Growth & Design, 2012; COD 4506810). The relaxed volume is 7.8% smaller. In the measured cell, the relaxed fractional coordinates put every atom but H within 0.18 Å of its measured place, and every H within 0.34 Å. A measured place of H is often rough, above all where it was found with X-rays, which hardly see H and put it too near the atom that it is bonded to."], "notes_on_the_results": {"notes": ["DFT reaches this structure both by itself and after a learned potential has taken the relaxation's first steps. No distortion of lower symmetry was looked for, except any that an order of spins or orbitals brings, so the crystal may be unstable against one.", "Its volume ends 8% smaller than in the measured structure from which it began. The calculation leaves out thermal and zero-point expansion.", "The strongest bonds, judged by their lengths, form separate C₁₂H₁₂O₃N₂ and C₆H₆O₂ groups, and the shortest contact between those is H–O at 1.72 Å. Between atoms other than H it is O–O at 2.67 Å.", "No moments survive from a start with parallel spins.", "The band gap is direct, at the zone-boundary point k = (0, 0.5, 0). Here k is in the reciprocal axes of the conventional cell.", "In our tests on crystals of molecules, so narrow a gap in r²SCAN+rVV10 was typically 25 to 40% narrower than HSE06's, which may itself be too narrow."]}, "run_times": {"relaxation_and_ground_state": ["The learned potential PET-MAD, first guess at the structure, which DFT may not use (72 atoms): 57 s on 4 vCPUs (AMD EPYC).", "r²SCAN+rVV10 single point, 2 runs (72 atoms, 18 k-points, spin-polarised): 31 s each on 16 vCPUs (Intel Xeon).", "r²SCAN+rVV10 relaxation, 4 runs (72 atoms): from 16 s (18 k-points, 2 steps) to 78 s (18 k-points, 14 steps) on 16 vCPUs (Intel Xeon), summing to 3.7 min.", "r²SCAN+rVV10 single point with band energies, 2 runs (72 atoms, 18 k-points): 23 s (bands at 24 k-points) and 28 s (bands at 94 k-points) on 16 vCPUs.", "Together these used 93 vCPU-minutes."]}}